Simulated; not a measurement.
{"formula": "CaTe2O5", "space_group": "P2_1/c", "property": "point defect", "of": {"defect": "Sb on Te's site", "site": ["Te", "4e", 0.3492, 0.143, 0.4901]}, "method": {"name": "r²SCAN supercell at one k-point, searched from several starting structures in PBEsol, corrected for its size, and set against HSE06's band edges", "program": "VASP 6.6.1, with our DFT code for the band edges and the permittivity, and pydefect 0.10.1 for the correction", "known_error": "Twenty donors' levels were 0.15 eV from measured ones on average, but the seven deeper than 0.1 eV were 0.4 off and the worst 1.4, and localised holes were up to 0.8 eV too deep; formation energies were 0.5 eV off for Schottky and Frenkel pairs, nearly all in halides, and a like calculation of neutral oxygen vacancies was 0.8 eV off."}, "notes": ["Charges from +1 to −1 were calculated, in a supercell of 64 atoms whose images lie 11.1 Å apart. There, at one mean-value k-point, away from Γ, VASP relaxed nine defect structures with PBEsol, and then, with r²SCAN, the best at each charge that the defect held. A relaxation stops, often at its first step in the second functional, once it is predicted to gain under 4 meV more in the first or 8 meV in the second, and that gain is counted. One that runs out of steps may have up to 50 meV left. The size correction (after Kumagai and Oba) uses a static permittivity of 8.5 to 19.4 by axis. Of two sites it is on the one that is lowest at a charge of −1, by 0.36 eV in PBEsol. Its other charges were started only there, and on another site its levels may differ.", "The remaining notes are on the crystal's structure and ground state.", "The gap in r²SCAN is typically 20 to 30% too narrow, by our tests."], "caution": "Some of these results are doubtful; see the notes after them.", "values": {"host_band_gap_eV": 4.72, "stable_charges": [1, 0, -1], "transition_levels": [{"charges": "+1/0", "above_valence_band_eV": null, "below_conduction_band_eV": null}, {"charges": "0/-1", "above_valence_band_eV": 1.71, "below_conduction_band_eV": 3.01, "kind": "hole localised at the defect"}], "formation_energy_with_fermi_level_at_valence_band_top_eV": {"+1": 0.1, "0": 1.51, "-1": 3.22}, "formation_energy_with_fermi_level_in_mid_gap_eV": 0.86, "growth_for_these_energies": {"favours_the_defect": "most", "chemical_potentials_from_elements_at_0_K_eV": {"Sb": -1.45, "Te": 0.0}, "in_equilibrium_with": ["elemental Te", "solid CaSb₂O₆ from the Materials Project", "solid Ca₄Te₅O₁₄ from the Materials Project"]}, "unpaired_electrons": {"+1": 0, "0": 1, "-1": 0}}, "structure": {"cell": {"a": 9.469, "b": 5.735, "c": 11.093, "beta": 114.76}, "sites": [["Ca", "4e", 0.0221, 0.2012, 0.1396], ["Te", "4e", 0.2612, 0.6809, 0.2215], ["Te", "4e", 0.3492, 0.143, 0.4901], ["O", "4e", 0.1171, 0.6428, 0.5866], ["O", "4e", 0.1391, 0.511, 0.2855], ["O", "4e", 0.2043, 0.522, 0.8453], ["O", "4e", 0.2253, 0.0883, 0.5977], ["O", "4e", 0.4779, 0.6066, 0.0909]], "relaxed_in": "r²SCAN", "starting_structure": "a measured one from the Crystallography Open Database"}, "ground_state": {"method": "r²SCAN", "program": "our DFT code", "energy_above_hull_meV_per_atom": 0, "magnetic_order": "none"}, "notes_on_the_results": {"notes": ["Aligned by the mean electrostatic potential, HSE06's valence-band top lies 0.56 eV below r²SCAN's, and its conduction-band bottom 0.28 eV above r²SCAN's, whose gap is 3.87 eV with the supercell's settings. These values leave out spin–orbit coupling, which hardly changes the ground state's gap. Unless it is said below, a deep level stays put while those edges move, so its depth changes by that edge's shift.", "The level (+1/0) isn't settled, since if the localised hole comes out too deep, it comes out too near the valence band. The crossing (+1/−1) doesn't depend on that, and lies 1.56 eV above the valence-band top. At the level (0/−1) the hole is localised on and around one Sb (one with 4 O neighbours). Its energy is taken from the orbital that it empties, in the distorted cell with that orbital filled, since r²SCAN would spread it out, and moves with the valence-band top from r²SCAN to HSE06. In our tests holes that spread this far over their neighbours came out 0.2 to 0.3 eV too deep in a cell of the usual size.", "At a charge of −1, it has 4 O at 1.98 to 2.28 Å, where Te had 4 O at 1.87 to 2.18 Å. At a charge of +1, it has 5 O at 1.88 to 2.08 Å, where Te had 4 O at 1.87 to 2.18 Å, and lies 0.4 Å off the site, and one O atom has moved 0.9 Å towards the defect's site. At a charge of 0 the defect has the localised hole. 36% of its orbital is on one Sb, with 45% in all on four O nearby. The Sb's 4 bonds to O, of 1.98 to 2.28 Å, shorten by between 0.05 and 0.15 Å. The Sb moves 0.21 Å relative to those neighbours. Another bond of 2.50 Å, between one O and one Te, shortens by 0.17 Å.", "The following capture's numbers are only for information, and aren't settled, since the carrier is loosely trapped, and in GaN such a one's emission came out 0.8 eV too low. At a charge of 0 the defect can capture an electron from the conduction-band bottom, which frees 3.01 eV. The atoms then move, by 4.2 amu^½ Å in mass-weighted distance, and give 1.23 eV to phonons, so the emission peaks at 1.78 eV. Of that relaxation, 0.41 eV is the correction for the cell's size, mostly for the ions' polarisation beyond it. The motion and its forces are only those within the cell. By the forces that set off that motion, the phonons' mean energy is 57 meV, and so the Huang–Rhys factor is 22. That makes the band 0.62 eV wide at half its height in the cold, and 0.70 eV at 300 K. The two states' parabolas cross 0.64 eV up, which is the classical barrier to capture without light. Any error in HSE06's gap passes into these energies.", "By this method a hole also traps itself in the perfect crystal, by 0.78 eV, so no more than the rest of its depth binds it to the defect.", "These numbers aren't settled, and are only for information. Counted from the valence-band top, the runs put the level (+1/0) at 1.42 eV.", "O₂ is taken as no richer than at 1000 K and 1 bar, and all else is at 0 K. With the Fermi level less than 1.49 eV below the conduction-band bottom its energy is below zero, so it would form until it had pushed the Fermi level back.", "The charge 0 is stable by only 0.15 eV, which is within this method's error, so it may not be stable at all. Only the nearest neighbours are listed, so longer bonds may be left out. HSE06 often makes so wide a gap too narrow, by a few tenths of an eV or, in the widest, by over 2 eV, so levels may lie further from one edge or both than is given, and one just inside the true gap may be missed. The edges' error also passes into the formation energies of charged states, and of those with a shallow or localised carrier."]}, "run_times": {"this_property": ["Our DFT code, r²SCAN single point (32 atoms, 16 k-points): 23 s on 4 vCPUs (Intel Xeon 6975P-C).", "Our DFT code, HSE06 single point with band energies (32 atoms, 12 k-points, bands at 1 k-point): 3.1 min on 16 vCPUs (AMD EPYC).", "Our DFT code, r²SCAN single point with band energies (32 atoms, 45 k-points, bands at 4 k-points): 37 s on 16 vCPUs (Intel Xeon).", "Our DFT code, r²SCAN DFPT Γ-point phonons, permittivity and Born charges with their ground state (32 atoms, 16 k-points, further k-points of its own for the field's response): 2.4 min on 16 vCPUs (Intel Xeon).", "pydefect, finite-size charge corrections, 15 runs: 2 to 4 s each on 4 vCPUs (AMD EPYC), summing to 38 s.", "Its runs, timed or not, include those on the perfect crystal, and any on an element, but not those behind its hull of competing phases."]}}